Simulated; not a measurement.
{"formula": "BiZnO3", "space_group": "R3", "property": "electronic permittivity and Born charges", "method": {"name": "HSE06 perturbation theory, with the ions held, on the structure from r²SCAN", "program": "dft", "known_error": "In our tests of HSE06 on 19 crystals without moments, the electronic permittivity was typically 2% from the measured one, and at worst 35% too low."}, "notes": ["The indices and the reflectance, at normal incidence, hold well below the gap and above the vibrations, and the polarisability is by Clausius and Mossotti's relation. A single permittivity is a mean over directions, and the single index and the reflectance follow from the mean electronic permittivity. The principal indices are listed lowest first, and the birefringence is their spread.", "Tensors have x along a and y in the plane of a and b, and a Born tensor is that of the atom at its site's listed position, with a row for each direction of the field. An element's sites are numbered in the structure's order.", "The structure's stability wasn't tested in HSE06.", "The values leave out spin–orbit coupling.", "The remaining notes are on the crystal's structure and ground state.", "The gap of an oxide of Zn, Cd, In or tetravalent Sn in r²SCAN is often half the real one."], "caution": "Some of these results are doubtful; see the notes after them.", "values": {"electronic_permittivity": 5.58, "refractive_index": 2.36, "principal_refractive_indices": [2.263, 2.409, 2.409], "birefringence": 0.146, "reflectance_below_the_gap": 0.164, "electronic_polarisability_Å3_per_formula_unit": 9.14, "electronic_permittivity_tensor": [[5.8, 0, 0], [0, 5.8, 0], [0, 0, 5.12]], "born_charges_e": [{"site": "Bi1", "mean": 4.61, "tensor": [[5.34, 0.01, 0], [-0.01, 5.34, 0], [0, 0, 3.15]]}, {"site": "Bi2", "mean": 4.61, "tensor": [[4.9, -0.06, 0], [0.06, 4.9, 0], [0, 0, 4.03]]}, {"site": "Zn1", "mean": 2.65, "tensor": [[2.54, -0.01, 0], [0.01, 2.54, 0], [0, 0, 2.86]]}, {"site": "Zn2", "mean": 2.75, "tensor": [[2.68, 0.17, 0], [-0.17, 2.68, 0], [0, 0, 2.88]]}, {"site": "O1", "mean": -2.42, "tensor": [[-2.1, 0.19, -0.47], [0.08, -2.91, 0.19], [-0.55, -0.06, -2.27]]}, {"site": "O2", "mean": -2.45, "tensor": [[-2.66, 0.56, 0.18], [0.75, -2.64, 0.51], [0.09, 0.61, -2.04]]}]}, "structure": {"cell": {"a": 5.568, "c": 14.167}, "sites": [["Bi", "3a", 0, 0, 0], ["Bi", "3a", 0, 0, 0.2759], ["Zn", "3a", 0, 0, 0.4895], ["Zn", "3a", 0, 0, 0.771], ["O", "9b", 0.0138, 0.3126, 0.8756], ["O", "9b", 0.0292, 0.6181, 0.0458]], "relaxed_in": "r²SCAN", "starting_structure": "a calculated one from the Alexandria database"}, "ground_state": {"method": "r²SCAN", "program": "dft", "energy_above_hull_meV_per_atom": 116, "magnetic_order": "none"}, "notes_on_the_results": {"notes": ["Where the gap without exact exchange is narrow or closed, as it is here, HSE06's electronic permittivity can be far off. In our test on PbS, as HSE06 relaxed it, it was 24% too low.", "The remaining notes are on the crystal's structure and ground state.", "Another structure of this formula, one from the Materials Project in space group P2_1/c, lies 21 meV per atom below the crystal."]}, "run_times": {"this_property": ["HSE06 single point (10 atoms, 4×4×4 k-mesh): 17 s on 16 vCPUs (AMD EPYC).", "HSE06 DFPT permittivity and Born charges with their ground state (10 atoms, 4×4×4 k-mesh, 4×4×4 k-mesh for the field's response in a reduced basis, 8×8×8 k-mesh for the sum of the electric susceptibility, 3×3×3 k-mesh for the exact exchange in that response): 12 min on 16 vCPUs (AMD EPYC).", "Together these used 3.2 vCPU-hours."]}}